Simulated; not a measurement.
{"formula": "In7S10", "space_group": "R32", "property": "lattice thermal conductivity", "of": {"temperature_K": 600}, "method": {"name": "the phonons' Boltzmann equation with three-phonon, four-phonon and isotope scattering, and wave-like tunnelling between branches, on forces from r²SCAN+rVV10", "program": "The DFT code, phono3py 4.13 and FourPhonon 1.3, with our own scripts for the force constants", "known_error": "In our test of r²SCAN near 300 K on 7 crystals with such strongly damped phonons, it was typically a factor of 1.4 from the measured value, and mostly too low."}, "notes": ["The conductivity is a mean over directions, for the perfect lattice as it is at 0 K, whether or not that survives to this temperature.", "The force constants were fitted to the forces in 48 randomly displaced supercells, with Born charges found by perturbation theory with r²SCAN.", "The strongest bonds set the cubic forces' share, which says little of a loosely held atom.", "The carriers' medians are weighted by the heat that each mode carries, and that of the free path needn't be the product of the other two. These medians follow whichever modes still carry the heat, so more scattering can raise them.", "Branches are counted from the lowest at each wavevector.", "The phonons' mesh has 225 wavevectors, and a listed mode's share of the heat is that of all its equivalent wavevectors together. The modes nearest Γ also stand for the longer waves that the mesh misses, so their shares, and those of the lowest frequencies, depend on the mesh. The four-phonon rates are sampled at random, so the lifetime and share of a mode that is scattered mostly that way can be far off.", "Tunnelling between branches is in the conductivity, and is left out of the shares of the heat and of the medians.", "An element's sites are numbered in the order in which the structure lists them.", "Wavevectors q are in the reciprocal axes of the conventional cell.", "The remaining notes are on the crystal's structure and ground state.", "The gap in r²SCAN+rVV10 is typically 20 to 30% too narrow, by our tests."], "caution": "Some of these results are doubtful; see the notes after them.", "structure": {"cell": {"a": 13.329, "c": 17.435}, "sites": [["In", "6c", 0, 0, 0.0782], ["In", "18f", -0.0034, 0.5718, 0.7475], ["In", "18f", 0.0937, 0.8954, 0.27], ["S", "6c", 0, 0, 0.3274], ["S", "9d", 0.3963, 0, 0], ["S", "9e", 0.8336, 0, 0.5], ["S", "18f", 0.0342, 0.5759, 0.3948], ["S", "18f", 0.0482, 0.1934, 0.1324]], "relaxed_in": "r²SCAN+rVV10", "starting_structure": "a guess, made by putting other elements into another crystal's structure, and relaxing or resizing it with learned potentials"}, "values": {"conductivity_W_per_m_K": 0.63, "conductivity_by_axis_W_per_m_K": {"a": 0.52, "b": 0.52, "c": 0.85}, "isotopically_pure_conductivity_W_per_m_K": 0.63, "conductivity_in_100_nm_grains_W_per_m_K": 0.51, "conductivity_by_axis_within_one_100_nm_grain_W_per_m_K": {"a": 0.42, "b": 0.42, "c": 0.69}, "frequency_below_which_heat_is_carried_in_100_nm_grains_cm-1": {"50%": 23, "90%": 45}, "percent_of_heat_by_the_lowest_three_branches_in_100_nm_grains": 84, "lattice_thermal_diffusivity_mm2_per_s": 0.41, "isochoric_heat_capacity_MJ_per_m3_K": 1.54, "heat_carriers": {"median_free_path_nm": 33, "median_speed_km_per_s": 1.7, "median_lifetime_ps": 14, "percent_of_heat_capacity_that_carries_half_the_heat": 0.24}, "frequency_below_which_heat_is_carried_cm-1": {"50%": 21, "90%": 38}, "percent_of_heat_by_frequency_cm-1": {"0 to 10": 7, "10 to 20": 39, "20 to 30": 38, "30 to 40": 7, "40 to 50": 3, "50 to 60": 1, "60 to 70": 1, "over 70": 4}, "percent_of_heat_by_branch": {"1": 32, "2": 29, "3": 28, "4": 2, "5": 1, "6": 1, "7 to 102": 7}, "modes_that_carry_the_most_heat": [{"branch": 2, "at": "q = (1/5, 0, 0)", "equivalent_wavevectors": 6, "frequency_cm-1": 11, "speed_km_per_s": 1.8, "lifetime_ps": 47, "percent_of_heat": 7.5}, {"branch": 1, "at": "q = (1/5, 0, 0)", "equivalent_wavevectors": 6, "frequency_cm-1": 10, "speed_km_per_s": 1.7, "lifetime_ps": 53, "percent_of_heat": 7.4}, {"branch": 3, "at": "q = (1/5, 0, 0)", "equivalent_wavevectors": 6, "frequency_cm-1": 16, "speed_km_per_s": 2.6, "lifetime_ps": 22, "percent_of_heat": 7.2}, {"branch": 3, "at": "q = (1/5, 0, 1/3)", "equivalent_wavevectors": 6, "frequency_cm-1": 27, "speed_km_per_s": 2.9, "lifetime_ps": 14, "percent_of_heat": 5.5}, {"branch": 3, "at": "q = (0, 0, 1/3)", "equivalent_wavevectors": 2, "frequency_cm-1": 23, "speed_km_per_s": 3.5, "lifetime_ps": 18, "percent_of_heat": 4.7}, {"branch": 3, "at": "q = (0, 1/5, 1/3)", "equivalent_wavevectors": 6, "frequency_cm-1": 27, "speed_km_per_s": 2.8, "lifetime_ps": 12, "percent_of_heat": 4.3}, {"branch": 1, "at": "q = (0, 1/5, 1/3)", "equivalent_wavevectors": 6, "frequency_cm-1": 14, "speed_km_per_s": 1.6, "lifetime_ps": 30, "percent_of_heat": 3.9}, {"branch": 1, "at": "q = (1/5, 0, 1/3)", "equivalent_wavevectors": 6, "frequency_cm-1": 15, "speed_km_per_s": 1.7, "lifetime_ps": 24, "percent_of_heat": 3.2}], "heat_capacity_weighted_anharmonic_linewidth_percent_of_frequency": 6.6, "that_linewidth_without_four_phonon_scattering_percent": 2.5, "cubic_forces_at_classical_thermal_displacements_percent_of_harmonic": 27, "four_phonon_percent_of_heat_carrying_phonons_scattering": 27, "tunnelling_percent_of_conductivity": 33}, "ground_state": {"method": "r²SCAN+rVV10", "program": "dft", "energy_above_hull_meV_per_atom": 64, "magnetic_order": "none"}, "notes_on_the_results": {"notes": ["The conductivity would be 35% higher without four-phonon scattering, and unchanged in the relaxation-time approximation.", "Our own correction for the longest sound waves, which phono3py's mesh samples poorly, gives 15% of the conductivity.", "The grains' walls are taken to scatter every phonon. The conductivity in grains includes 0.21 W/(m K) of tunnelling, which was calculated again with the walls' scattering added to the modes' widths. The values by axis within one grain include tunnelling.", "Tunnelling isn't calculated again for the mean values without four-phonon scattering and with one isotope of each element, but is held at 0.21 W/(m K).", "By the fitted force constants, the lowest optical mode at Γ is 41 cm⁻¹, moving the atoms mostly perpendicular to c, with 57% of its kinetic energy on In (49% on In2) and 43% on S (20% on S3 and 11% on S2); and the lowest mode of the waves that double the cell, at q = (1/2, 0, 1/2), is 26 cm⁻¹, with 78% of its kinetic energy on In (34% on In2 and 26% on In3) and 22% on S. Under 40 cm⁻¹ the fit can be off by tens of cm⁻¹, and can hide a weak instability. A mode can be low because its atoms are heavy, so these shares needn't show which atom is held most loosely.", "At 600 K its phonons are strongly damped. Heat then also shifts their frequencies, which is left out, and can change the value by a third or more.", "A separate calculation of its harmonic spectrum, by frozen waves, found no imaginary mode at its own wavevectors."]}, "run_times": {"this_property": ["Drawing of randomly displaced supercells: 3 s on 4 vCPUs (AMD EPYC).", "r²SCAN+rVV10 single point, 52 runs: from 20 s (136 atoms, 2 k-points) to 67 s (170 atoms, 4 k-points) on 16 vCPUs (AMD EPYC), summing to 29 min.", "r²SCAN DFPT permittivity and Born charges with their ground state (34 atoms, 3×3×3 k-mesh, further k-points of its own for the field's response): 52 s on 16 vCPUs (AMD EPYC).", "phono3py and FourPhonon, phonon Boltzmann transport with three-phonon scattering and randomly sampled four-phonon processes, after a fit of force constants to given forces (34 atoms, 225 three-phonon q-points): 7.2 min on 16 vCPUs (AMD EPYC).", "Together these used 9.9 vCPU-hours."]}}